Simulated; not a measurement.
{"material": "amorphous SiO₂/largely crystalline HfO₂ with an oxide layer of 75% Mo and 25% Sc", "family": "dipole layers between amorphous silica and largely crystalline hafnia", "design": {"dopant": "Sc", "codopant": "Mo", "share": 75}, "added_cations_1e14_per_cm2": {"Mo": 5.44, "Sc": 1.81}, "method": "Learned potentials made this structure. NEP89 quenched the two films, and PET-MAD relaxed them, and then, with every mass set to 25 u, melted the middle of the stack at 5000 K, held it at 3200 K for 4.5 ps, cooled it to 1400 K in 9 ps and then to 100 K, and relaxed it. r²SCAN at 500 eV (PAW, Γ point, dipole correction) then relaxed it for up to 12 steps, towards 0.12 eV/Å. Atoms tagged 0 stayed where the potentials put them, and those tagged 2 moved as one body. The undoped stacks' and crystalline oxides' values were calculated beforehand in the DFT code, with the same PAW files. A threshold shift is the vacuum step of a blank, which is the same stack with a layer of HfO₂, less this stack's.", "check_against_measurements": "This method missed its check: for six elements, differences between mean shifts were 0.32 V off, where 0.25 was allowed and predicting no change gives 0.44. That supports a large change's direction, and not its size. The other quantities are unchecked. No measured shift was compared for Mo. Measured with Sc alone, in other stacks: −0.05 V for a whole film of its oxide, with fixed charge taken out (Adachi et al., ECS Transactions 11(4), 157, 2007).", "limits": "There is no silicon channel, gate metal or fixed charge, and the layer was put at the interface by hand. The potentials have no explicit long-range electrostatics. PET-MAD's energies favour large dipoles more than r²SCAN's do, so it probably exaggerates differences between layers. The slab's free faces can set its gap. The melt's height is fixed by an assumed volume for each oxide, which the added thickness mostly repeats.", "note": "This is one small glass. Its step scatters from glass to glass by 0.6 to 1.2 V, depending on the layer, so only the mean of many is a prediction. A state's shares are as the DFT code divides it among the atoms, and another division would give other shares.", "zero_of_the_shifts": "The blank only adds HfO₂ to HfO₂, which should shift nothing, yet its vacuum step lies 0.26 ± 0.05 V from that of the stack with no layer, for an unknown cause. So the zero of these shifts is unsure by about that much, and those from the blank were mostly more negative than the measured ones. This layer's mean shift is negative from the blank and positive from the stack with no layer, so the calculation doesn't show which way it moves a threshold.", "threshold_shift_of_all_cells_V": {"mean": -0.142, "standard_error": 0.07, "cells": 127, "mean_from_the_stack_with_no_layer": 0.121}, "r2SCAN": {"vacuum_step_hafnia_less_silica_eV": -2.596, "slab_gap_eV": 1.911, "highest_filled_state_shares": {"O": 0.97, "Si": 0.0, "Hf": 0.0, "Mo": 0.02, "Sc": 0.0}, "lowest_empty_state_shares": {"O": 0.37, "Si": 0.0, "Hf": 0.06, "Mo": 0.57, "Sc": 0.0}, "threshold_shift_V": 1.007, "largest_force_left_eV_per_angstrom": 0.433, "dopants": {"Mo": {"effective_coordination_number": 4.02, "oxygen_bond_angstrom": 1.786, "share_of_its_oxygens_on_Si": 0.11, "share_of_its_oxygens_on_Hf": 0.56}, "Sc": {"effective_coordination_number": 5.48, "oxygen_bond_angstrom": 2.105, "share_of_its_oxygens_on_Si": 0.25, "share_of_its_oxygens_on_Hf": 0.5}}, "Si_O_Si_bridges": 45, "oxygens_on_one_Si": 6, "O_O_bonds": 0}, "structure_from_the_learned_potentials": {"cell_angstrom": [10.5, 10.5, 30.0], "elements": "O Si O O Si O O O O O O O Si Si O O Si Si O O Si O O O O O O Si Si O Si Si O Si Si Si O Si O O O Si Si O O O O O Si Si O O Si Si O O O O O O Si O O O O Si O O O O Si O O O O Hf O O Hf O O O O O O O Hf O O O O O O Hf O O O O Hf O O O Hf Hf O O Hf Hf O O O O O O O O Hf O Hf O Hf Hf O Hf O Hf O Hf O Hf Hf O Hf O O Hf O Hf Hf O O Hf O Hf Mo O O Mo O O O Mo Mo O O O O O O O O O Sc O O Mo O O O O O Mo Sc", "tags": "11101010001001110000010010011111101100010101111100010010000101001011001012222211221111222121212211221211112221111112122212222121211121212221121111111111111111111111111111111", "positions_angstrom": [[2.899, 4.972, 10.645], [1.973, 8.311, 11.852], [0.105, 1.516, 10.159], [10.174, 3.996, 5.09], [5.278, 2.84, 10.933], [6.128, 1.006, 5.568], [5.66, 1.526, 10.069], [4.032, 7.667, 8.191], [0.287, 7.834, 7.406], [8.171, 8.088, 7.755], [5.29, 0.238, 12.561], [9.475, 1.37, 5.481], [5.433, 10.312, 6.462], [3.385, 4.046, 9.368], [9.799, 8.634, 9.734], [8.932, 10.493, 11.468], [9.619, 8.668, 8.155], [2.504, 10.096, 6.723], [2.319, 4.42, 5.468], [2.261, 8.677, 5.921], [0.765, 8.012, 5.861], [6.935, 7.056, 9.826], [1.303, 0.606, 6.35], [10.314, 9.224, 5.25], [8.388, 7.998, 11.856], [5.412, 8.695, 6.144], [7.575, 3.194, 5.392], [2.734, 4.012, 11.989], [4.718, 9.452, 11.792], [4.961, 3.904, 9.77], [6.984, 7.266, 11.449], [9.045, 1.369, 10.628], [10.424, 4.06, 9.578], [4.936, 7.294, 6.887], [2.687, 6.26, 14.021], [0.879, 2.925, 10.249], [6.409, 2.52, 7.694], [6.594, 1.3, 8.755], [6.242, 6.45, 7.334], [2.311, 2.806, 9.456], [8.523, 5.543, 8.314], [9.526, 8.997, 11.291], [10.264, 0.127, 6.134], [8.095, 1.217, 9.314], [1.278, 3.324, 11.796], [3.208, 9.209, 12.404], [7.796, 1.046, 17.269], [5.735, 8.177, 11.96], [9.132, 2.937, 5.798], [0.816, 5.0, 5.722], [6.099, 10.469, 7.945], [2.308, 8.015, 10.27], [6.217, 2.586, 6.069], [9.75, 4.507, 8.187], [1.96, 7.014, 12.814], [9.269, 3.171, 7.402], [0.504, 5.069, 7.32], [4.152, 6.164, 6.01], [0.719, 6.55, 5.158], [4.448, 9.497, 10.162], [3.755, 4.588, 6.241], [3.877, 2.785, 11.869], [2.544, 9.824, 8.316], [3.454, 4.271, 7.805], [0.482, 8.924, 11.994], [7.463, 6.754, 8.327], [9.439, 5.309, 11.701], [6.871, 5.803, 12.132], [3.888, 0.28, 6.321], [4.923, 3.544, 5.742], [3.347, 8.738, 9.239], [9.679, 10.195, 7.597], [3.761, 2.189, 19.223], [2.68, 2.358, 22.89], [10.454, 2.349, 23.085], [4.084, 7.599, 23.38], [2.712, 0.601, 24.841], [7.964, 0.601, 24.842], [10.364, 0.821, 19.444], [0.633, 9.385, 19.567], [10.448, 5.846, 23.089], [7.958, 4.1, 24.856], [6.098, 9.027, 15.526], [9.05, 4.119, 21.26], [1.008, 9.416, 15.123], [4.087, 7.049, 14.526], [9.331, 4.096, 23.381], [2.708, 4.098, 24.851], [0.273, 0.594, 24.9], [3.627, 5.684, 19.169], [2.671, 5.844, 22.893], [8.571, 3.726, 16.692], [7.921, 5.844, 22.895], [7.634, 5.865, 20.706], [7.931, 2.36, 22.895], [10.455, 9.344, 23.082], [3.684, 9.449, 19.304], [3.803, 7.535, 21.156], [1.422, 2.349, 24.473], [7.961, 7.597, 24.846], [9.032, 5.86, 19.285], [5.519, 7.604, 24.91], [7.281, 9.599, 17.243], [2.287, 9.375, 20.817], [6.517, 7.626, 20.752], [3.833, 4.048, 21.192], [4.084, 4.1, 23.38], [6.673, 2.352, 24.477], [5.2, 9.348, 23.089], [9.002, 2.438, 19.284], [8.875, 0.561, 21.104], [2.61, 1.087, 17.02], [9.084, 7.63, 21.197], [6.566, 4.129, 21.002], [1.015, 2.531, 15.286], [0.269, 7.597, 24.905], [2.267, 5.964, 17.32], [5.524, 0.6, 24.903], [9.336, 7.595, 23.378], [5.517, 4.1, 24.909], [7.779, 9.216, 20.78], [4.09, 0.602, 23.377], [2.709, 7.597, 24.848], [6.668, 5.849, 24.481], [5.205, 2.353, 23.088], [7.787, 2.463, 20.835], [5.197, 5.852, 23.094], [4.926, 7.37, 19.375], [2.678, 9.347, 22.892], [2.406, 5.76, 20.809], [10.343, 7.474, 19.465], [1.022, 2.426, 19.2], [1.421, 9.344, 24.473], [0.036, 0.259, 17.422], [7.93, 9.347, 22.893], [5.151, 3.958, 19.534], [0.267, 4.096, 24.907], [9.341, 0.596, 23.375], [6.671, 9.349, 24.475], [3.745, 0.612, 21.235], [1.283, 7.462, 20.914], [1.417, 5.844, 24.477], [6.125, 5.735, 19.232], [2.375, 2.378, 20.778], [5.225, 7.517, 15.932], [1.259, 4.124, 21.047], [6.278, 3.143, 12.151], [4.779, 0.581, 19.373], [1.221, 0.701, 21.042], [1.854, 6.144, 15.388], [8.487, 4.235, 13.937], [8.171, 4.365, 12.294], [0.067, 9.241, 16.498], [2.732, 4.08, 17.062], [5.924, 3.429, 17.645], [3.833, 7.259, 17.234], [3.006, 4.788, 13.376], [6.314, 6.253, 15.922], [8.539, 9.113, 18.885], [6.056, 2.048, 19.882], [6.114, 10.175, 20.259], [6.679, 2.332, 15.022], [10.28, 4.093, 19.595], [8.696, 2.674, 11.486], [0.624, 7.739, 17.445], [7.245, 2.685, 16.666], [8.83, 8.99, 16.056], [1.059, 5.759, 18.995], [3.826, 2.295, 14.784], [6.04, 8.171, 17.872], [5.398, 0.307, 17.768], [2.532, 2.484, 16.037], [5.313, 1.905, 13.559]]}, "structure_after_r2SCAN": {"cell_angstrom": [10.5, 10.5, 30.0], "elements": "O Si O O Si O O O O O O O Si Si O O Si Si O O Si O O O O O O Si Si O Si Si O Si Si Si O Si O O O Si Si O O O O O Si Si O O Si Si O O O O O O Si O O O O Si O O O O Si O O O O Hf O O Hf O O O O O O O Hf O O O O O O Hf O O O O Hf O O O Hf Hf O O Hf Hf O O O O O O O O Hf O Hf O Hf Hf O Hf O Hf O Hf O Hf Hf O Hf O O Hf O Hf Hf O O Hf O Hf Mo O O Mo O O O Mo Mo O O O O O O O O O Sc O O Mo O O O O O Mo Sc", "tags": "11101010001001110000010010011111101100010101111100010010000101001011001012222211221111222121212211221211112221111112122212222121211121212221121111111111111111111111111111111", "positions_angstrom": [[2.823, 4.784, 10.655], [1.892, 8.034, 11.81], [0.035, 1.406, 10.036], [10.174, 3.996, 5.09], [5.241, 2.721, 10.945], [6.128, 1.006, 5.568], [5.645, 1.437, 10.065], [4.032, 7.667, 8.191], [0.287, 7.834, 7.406], [8.171, 8.088, 7.755], [5.18, -0.025, 12.617], [9.475, 1.37, 5.481], [5.433, 10.312, 6.462], [3.349, 3.94, 9.339], [9.794, 8.6, 9.734], [8.921, 10.41, 11.487], [9.619, 8.668, 8.155], [2.504, 10.096, 6.723], [2.319, 4.42, 5.468], [2.261, 8.677, 5.921], [0.765, 8.012, 5.861], [6.942, 7.024, 9.825], [1.303, 0.606, 6.35], [10.314, 9.224, 5.25], [8.438, 7.875, 11.862], [5.412, 8.695, 6.144], [7.575, 3.194, 5.392], [2.634, 3.733, 11.916], [4.665, 9.161, 11.846], [4.914, 3.804, 9.801], [7.046, 7.129, 11.442], [9.024, 1.273, 10.627], [10.376, 4.024, 9.596], [4.936, 7.294, 6.887], [2.13, 5.818, 13.903], [0.818, 2.8, 10.131], [6.409, 2.52, 7.694], [6.594, 1.3, 8.755], [6.242, 6.45, 7.334], [2.251, 2.71, 9.336], [8.523, 5.543, 8.314], [9.537, 8.924, 11.295], [10.264, 0.127, 6.134], [8.076, 1.178, 9.323], [1.198, 3.049, 11.702], [3.208, 8.724, 12.481], [7.32, -0.042, 16.835], [5.764, 7.954, 11.991], [9.132, 2.937, 5.798], [0.816, 5.0, 5.722], [6.099, 10.469, 7.945], [2.236, 7.884, 10.21], [6.217, 2.586, 6.069], [9.75, 4.507, 8.187], [1.614, 6.648, 12.64], [9.269, 3.171, 7.402], [0.504, 5.069, 7.32], [4.152, 6.164, 6.01], [0.719, 6.55, 5.158], [4.366, 9.358, 10.246], [3.755, 4.588, 6.241], [3.811, 2.557, 11.817], [2.544, 9.824, 8.316], [3.454, 4.271, 7.805], [0.498, 8.856, 11.982], [7.463, 6.754, 8.327], [9.663, 5.022, 12.326], [7.03, 5.615, 12.032], [3.888, 0.28, 6.321], [4.923, 3.544, 5.742], [3.288, 8.683, 9.234], [9.679, 10.195, 7.597], [3.007, 0.992, 19.0], [1.905, 1.143, 22.702], [9.679, 1.135, 22.897], [3.309, 6.384, 23.193], [1.937, -0.614, 24.654], [7.189, -0.614, 24.654], [9.591, -0.467, 19.286], [-0.031, 8.152, 19.393], [9.673, 4.631, 22.902], [7.183, 2.885, 24.668], [5.651, 7.99, 15.408], [8.3, 2.891, 21.015], [0.414, 8.271, 14.941], [3.38, 6.675, 14.575], [8.556, 2.882, 23.193], [1.933, 2.883, 24.663], [-0.502, -0.62, 24.712], [2.916, 4.452, 18.998], [1.896, 4.629, 22.705], [8.491, 2.716, 17.064], [7.146, 4.629, 22.707], [6.91, 4.681, 20.514], [7.156, 1.145, 22.707], [9.68, 8.129, 22.894], [2.953, 8.324, 19.068], [3.063, 6.376, 20.933], [0.647, 1.134, 24.285], [7.186, 6.382, 24.658], [8.296, 4.707, 19.096], [4.744, 6.389, 24.722], [6.695, 8.565, 17.057], [1.587, 8.167, 20.63], [5.798, 6.436, 20.563], [3.068, 2.831, 21.022], [3.309, 2.886, 23.192], [5.898, 1.137, 24.29], [4.426, 8.134, 22.901], [8.153, 1.114, 19.073], [8.124, -0.629, 20.992], [2.146, 0.08, 16.504], [8.347, 6.441, 21.012], [5.816, 2.972, 20.841], [0.686, 1.407, 14.587], [-0.505, 6.383, 24.717], [1.548, 4.938, 17.076], [4.749, -0.614, 24.715], [8.561, 6.38, 23.19], [4.742, 2.885, 24.721], [7.029, 8.036, 20.615], [3.315, -0.613, 23.189], [1.934, 6.382, 24.66], [5.893, 4.634, 24.293], [4.43, 1.138, 22.9], [7.016, 1.266, 20.67], [4.422, 4.637, 22.906], [4.212, 6.179, 19.173], [1.904, 8.133, 22.704], [1.647, 4.514, 20.593], [9.659, 6.254, 19.299], [0.22, 1.161, 19.01], [0.646, 8.13, 24.285], [-0.497, -0.901, 17.261], [7.156, 8.133, 22.705], [4.418, 2.785, 19.39], [-0.508, 2.881, 24.719], [8.566, -0.618, 23.187], [5.896, 8.134, 24.287], [2.979, -0.595, 21.05], [0.547, 6.232, 20.772], [0.642, 4.629, 24.289], [5.401, 4.564, 19.045], [1.591, 1.161, 20.564], [4.642, 6.568, 15.884], [0.486, 2.905, 20.778], [6.193, 2.964, 12.211], [4.057, -0.599, 19.192], [0.458, -0.523, 20.874], [1.225, 5.44, 15.178], [8.112, 3.88, 14.134], [8.214, 4.169, 12.478], [-0.516, 8.096, 16.319], [1.872, 3.058, 16.725], [5.662, 2.268, 17.727], [3.213, 6.113, 17.177], [2.779, 4.438, 13.346], [5.47, 5.145, 15.584], [7.891, 8.163, 18.767], [5.221, 0.86, 19.883], [5.351, 8.973, 20.134], [6.55, 1.901, 15.092], [9.477, 2.849, 19.207], [8.679, 2.57, 11.514], [-0.017, 6.582, 17.298], [7.072, 1.765, 16.743], [8.25, 7.857, 15.925], [0.346, 4.585, 18.79], [3.574, 1.752, 14.654], [5.427, 7.082, 17.733], [4.854, -0.777, 17.649], [2.036, 1.528, 15.605], [5.177, 1.665, 13.521]]}, "run_times": ["melt and quench of 2 cells with the learned potential PET-MAD, 64 runs (173 atoms): 3,276 to 6,754 s each on 4 vCPUs (AMD EPYC).", "r²SCAN relaxation, 128 runs (173 atoms): 110 to 1,056 s each on 16 vCPUs (AMD EPYC, Intel Xeon).", "HSE06 single point, 4 runs (173 atoms): 512 to 878 s each on 16 vCPUs (AMD EPYC, Intel Xeon)."]}